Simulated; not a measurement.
{"formula": "RbBaCrH6", "space_group": "F-43m", "property": "magnetic ground state among collinear orders", "method": {"name": "r²SCAN", "program": "dft", "known_error": "On insulators without a U in our tests, it told rightly whether a magnet has a net moment or is an antiferromagnet in 124 of 135, missed measured ordered moments by 0.4 μB on average, and gave an order to 9 of 22 that really have none. Its competing phases and elements may have used any of our builds. Put on one zero, their energies agreed within 0.13 meV per atom in nine of ten, but about one magnetic run in fifty ended in another state."}, "notes": ["The moments are spins alone, and a site's is that within a sphere whose radius is about 0.4 of its atom's shortest bond."], "caution": "Some of these results are doubtful; see the notes after them.", "values": {"magnetic_order": "antiferromagnetic", "kind_of_order_is_decided_in_this_method": true, "net_moment_μB_per_formula_unit": 0.0, "site_moments_μB": {"Cr": [2.12, -2.12]}, "list_of_orders": [{"order": "the ground state's order (spins opposed in 2/3 of the Cr–Cr pairs at 5.78 Å)", "energy_meV_per_magnetic_atom": -2.6}, {"order": "spins opposed in half of the Cr–Cr pairs at 5.78 Å", "energy_meV_per_magnetic_atom": -1.9}, {"order": "parallel spins", "energy_meV_per_magnetic_atom": 0}, {"order": "no moments", "energy_meV_per_magnetic_atom": 2913}]}, "structure": {"cell": {"a": 8.179}, "sites": [["Rb", "4a", 0, 0, 0], ["Ba", "4b", 0.5, 0.5, 0.5], ["Cr", "4c", 0.25, 0.25, 0.25], ["H", "24g", 0.0379, 0.25, 0.25]], "relaxed_in": "r²SCAN", "starting_structure": "a calculated one, made by putting other elements into a structure from the Materials Project or the Crystallography Open Database and relaxing it with the learned potential PET-OMat"}, "ground_state": {"method": "r²SCAN", "program": "dft", "energy_above_hull_meV_per_atom": 0}, "notes_on_the_results": {"notes": ["By their coarse meshes of k-points, the list's energies can be several meV off.", "Spins are opposed in 2/3 of the Cr–Cr pairs at 5.78 Å and in none at 8.18 Å. The spins form alternating (100) layers, 4.1 Å apart.", "This is the lowest state found from four collinear starts. The list's distances and energies, per Cr, are from rougher runs with fewer k-points, on the structure relaxed from parallel spins. With the full k-points, and relaxed only where that promised a gain, this state lies 2.5 meV per Cr below parallel spins. Relaxing this order promised next to no gain, so its structure is the one to which the parallel start relaxed. In the list, the state at +2913 is a metal.", "Without a U, the gap in r²SCAN of a compound with moments on an open d shell can be several times too narrow."]}}